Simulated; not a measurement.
{"formula": "Be2(BO3)Cl", "space_group": "R-3c", "property": "band gap", "method": {"name": "HSE06, without phonons or spin–orbit coupling, but for the values that name the coupling", "program": "dft"}, "values": {"band_gap_eV": 7.4, "gap_type": "direct", "valence_top_at": "Γ", "conduction_bottom_at": "Γ", "least_direct_gap_eV": 7.4, "band_gap_with_spin_orbit_eV": 7.36}, "structure": {"cell": {"a": 4.432, "c": 31.105}, "sites": [["Be", "12c", 0, 0, 0.0684], ["B", "6a", 0, 0, 0.25], ["O", "18e", 0.3092, 0, 0.25], ["Cl", "6b", 0, 0, 0]], "relaxed_in": "r²SCAN", "starting_structure": "a calculated one, made by putting other elements into a structure from the Materials Project or the Crystallography Open Database and relaxing it with the learned potential PET-OMat"}, "ground_state": {"method": "r²SCAN", "program": "dft", "energy_above_hull_meV_per_atom": 0, "band_gap_eV": 6.54, "magnetic_order": "none"}, "notes_on_the_results": {"notes": ["The gap with spin–orbit coupling is HSE06's, less the 0.04 eV that the coupling takes from the gap in r²SCAN on this structure."], "on_the_method": {"known_error": "In our tests on 19 crystals other than halides to which it gave over 6 eV, HSE06 missed the measured gap, mostly an edge of absorption, by 0.65 eV on average, and was usually too narrow."}}, "run_times": {"this_property": ["HSE06 single point with band energies (14 atoms, 49 k-points, bands at 3 k-points): 12 s on 16 vCPUs (Intel Xeon).", "r²SCAN+SOC single point with band energies (14 atoms, 50 k-points, with a search for the band edges over many further k-points): 7 s on 16 vCPUs (AMD EPYC).", "Together these used 5.1 vCPU-minutes.", "Of these, the runs added for a study of the band edges with spin–orbit coupling (methods run: r²SCAN+SOC) used 1.9 vCPU-minutes.", "A calculation may also rest on runs that weren't added for it."]}}